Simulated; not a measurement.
{"formula": "Sr3PbO", "space_group": "Pm-3m", "property": "Seebeck coefficient against doping and temperature", "of": {"carriers": "electrons"}, "method": {"name": "Boltzmann equation at a constant relaxation time, on HSE06's bands with spin–orbit coupling, as our own script fitted them to its levels and r²SCAN's", "program": "The DFT code and BoltzTraP2 26.3.1", "known_error": "In our tests on five undoped semimetals at 300 K, it had the wrong sign in two, and missed the measured coefficients by 8 to 79 μV/K, while it gave another, Fe₂VAl, a false gap of about 1 eV. In later tests with the DFT code on ScAs and WSi₂, whose bands overlap by over 1 eV, it had the right signs, and missed their small coefficients by up to 7 μV/K. In our tests on 16 doped crystals with gaps under 1 eV in r²SCAN, it missed 66 measured coefficients by 20 μV/K in the median, and nine in ten by under 70."}, "notes": ["BoltzTraP2 interpolated the bands from 91 k-points that symmetry leaves distinct, and misses further points near the edges by about 1 meV.", "The undoped values hang on the gap, and the coefficient above all on the assumption that electrons and holes have the same relaxation time.", "Each mass is that of one parabolic band with as many electrons and the same conductivity or Seebeck coefficient. Those are of the electrons alone, and count the undoped crystal's own among them.", "While one sign of carrier conducts, the coefficient depends on how the relaxation time changes with energy, and not on its length. The second set of values has scattering in proportion to the density of states, which in doped crystals missed measurements by more, nearly always falling short, and sometimes had the wrong sign.", "Doping only moves the Fermi level in the static crystal's bands, which is crude at 10²¹ per cm³. Phonon drag and polarons are left out, and whether the crystal can be so doped or so heated isn't calculated."], "caution": "Some of these results are doubtful; see the notes after them.", "structure": {"cell": {"a": 5.14}, "sites": [["Sr", "3c", 0, 0.5, 0.5], ["Pb", "1a", 0, 0, 0], ["O", "1b", 0.5, 0.5, 0.5]], "relaxed_in": "r²SCAN+rVV10", "starting_structure": "a measured one from the Crystallography Open Database"}, "values": {"net_doping_per_cm3": [1e+18, 1e+19, 1e+20, 1e+21], "seebeck_coefficient_microvolt_per_K": {"300 K": [-25, -152, -60, null], "600 K": [36, -42, -110, null], "900 K": [40, 10, -122, null]}, "seebeck_coefficient_with_scattering_by_density_of_states_microvolt_per_K": {"300 K": [2, 3, -29, null], "600 K": [52, 38, -20, null], "900 K": [61, 57, 2, null]}, "conductivity_over_relaxation_time_1e18_per_ohm_m_s": {"300 K": [0.87, 2.0, 10, null], "600 K": [3.1, 3.1, 9.4, null], "900 K": [5.8, 5.7, 9.3, null]}, "undoped_seebeck_coefficient_microvolt_per_K": {"300 K": 38, "600 K": 44, "900 K": 43}, "undoped_seebeck_coefficient_with_scattering_by_density_of_states_microvolt_per_K": {"300 K": 16, "600 K": 54, "900 K": 62}, "undoped_conductivity_over_relaxation_time_1e18_per_ohm_m_s": {"300 K": 0.88, "600 K": 3.1, "900 K": 5.9}, "undoped_carriers_of_each_sign_per_cm3": {"300 K": 1.4e+18, "600 K": 8.4e+18, "900 K": 2.1e+19}, "fermi_level_above_the_conduction_band_bottom_eV": {"300 K": [0.0, 0.05, 0.16, null], "600 K": [-0.02, 0.01, 0.14, null], "900 K": [-0.04, -0.02, 0.11, null]}, "conductivity_mass_in_electron_masses": {"300 K": [0.11, 0.15, 0.27, null], "600 K": [0.22, 0.23, 0.31, null], "900 K": [0.29, 0.29, 0.34, null]}, "seebeck_mass_in_electron_masses": {"300 K": [0.25, 0.34, 0.44, null], "600 K": [0.41, 0.42, 0.47, null], "900 K": [0.47, 0.47, 0.5, null]}, "highest_power_factor_over_relaxation_time_1e10_W_per_m_K2_s": {"300 K": 6.3, "600 K": 11, "900 K": 22}, "doping_at_that_power_factor_per_cm3": {"300 K": 3e+19, "600 K": 1e+20, "900 K": 8e+20}, "seebeck_coefficient_at_that_power_factor_microvolt_per_K": {"300 K": -119, "600 K": -112, "900 K": -69}, "with_a_coefficient_of_at_least_100_microvolt_per_K": {"highest_power_factor_over_relaxation_time_1e10_W_per_m_K2_s": {"900 K": 21}, "doping_at_that_power_factor_per_cm3": {"900 K": 3e+20}, "seebeck_coefficient_at_that_power_factor_microvolt_per_K": {"900 K": -101}}, "gap_of_these_bands_eV": 0.02}, "ground_state": {"method": "r²SCAN+rVV10", "program": "dft", "energy_above_hull_meV_per_atom": 0, "magnetic_order": "none"}, "notes_on_the_results": {"notes": ["The bands are r²SCAN's, corrected by a fit to HSE06's own levels at 56 k-points. Near the edges the fit misses a point that is left out of it by about 4 meV, on average.", "The bands have a gap of 0.02 eV, against a gap of 0.02 eV in r²SCAN with spin–orbit coupling. A narrow gap or an overlap can change much with the method, and these results with it.", "Within 0.3 eV of their bottom, the conduction bands have minima at a point near k = (0.1, 0, 0) (6 valleys). Here k is in the reciprocal axes of the conventional cell. Valleys with a barrier of under 15 meV between them count as one.", "If the real crystal has a gap, even HSE06 may leave it too narrow or closed, since the structure was relaxed without one, which can move the bonds that set it.", "The undoped crystal's own electrons and holes change the coefficient by 10 μV/K or more up to 10¹⁹ per cm³ at 300 K, up to 10¹⁹ at 600 K and up to 10²⁰ at 900 K, and the second set's often at heavier doping and lower temperature too. Those values, of which some even have their sign reversed, hang on the gap, and on giving electrons and holes the same relaxation time.", "A null Seebeck coefficient at one doping is where the Fermi level would lie over 0.5 eV beyond the gap, which wasn't calculated.", "The highest power factor is sought among the dopings of 10¹⁷ to 10²¹ per cm³ that give the coefficient the carriers' own sign, and leave the Fermi level within 0.5 eV of the gap. At 900 K its coefficient is under 100 μV/K in size, so the carriers' own conduction of heat would leave a poor thermoelectric.", "The remaining notes are on the crystal's structure and ground state.", "The ground state's bands, in r²SCAN+rVV10, touch or overlap only slightly, and that functional can close a real gap."]}, "run_times": {"this_property": ["r²SCAN single point, 2 runs (5 atoms): 4 s (5×5×5 k-mesh) and 6 s (686 k-points) on 4 vCPUs.", "r²SCAN single point with band energies, 3 runs (5 atoms, 500 k-points): from 4 s (bands at 2 k-points) to 11 s (bands at 204 k-points) on 4 vCPUs (AMD EPYC), summing to 21 s.", "r²SCAN+SOC single point with band energies, 3 runs (5 atoms, 500 k-points): from 7 s (bands at 20 k-points) to 8 s (bands at 35 k-points) on 16 vCPUs (AMD EPYC), summing to 23 s.", "r²SCAN+SOC single point with band energies, 3 runs (5 atoms, 500 k-points): from 10 s (bands at 4 k-points) to 12 s (bands at 18 k-points) on 4 vCPUs, summing to 33 s.", "Gaussian-process model of a hybrid's correction to the bands, 3 runs: 1 to 2 s each on 4 vCPUs (AMD EPYC), summing to 4 s.", "HSE06+SOC single point with band energies, 2 runs (5 atoms, 54 k-points, light settings): 33 s (bands at 28 k-points) and 41 s (bands at 20 k-points) on 16 vCPUs (AMD EPYC).", "BoltzTraP2, band interpolation and Boltzmann transport (5 atoms, 8 bands, 91 irreducible k-points): 5 s on 4 vCPUs (AMD EPYC).", "BoltzTraP2, band interpolation and search for valleys (5 atoms, 8 bands, 91 irreducible k-points): 5 s on 4 vCPUs (AMD EPYC).", "Together these used 31 vCPU-minutes."]}}